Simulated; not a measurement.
{"formula": "PbCuTe2O7", "space_group": "Pbcm", "property": "electric field gradients and quadrupole couplings", "method": {"name": "r²SCAN+U (U = 3 eV on Cu)", "program": "dft", "known_error": "In our tests on 74 crystals, none a known magnet or with a U, 83 quadrupole couplings lay typically 10% from the measured ones, but small ones can be far off, and in four salts with nearly degenerate d orbitals Fe's Mössbauer splittings were mostly 1.6 to 3 times too large."}, "notes": ["The gradients are for atoms at rest. Vzz is the tensor's principal value of largest size. A coupling is the size of eQVzz/h, for the isotope's tabulated quadrupole moment Q (Stone, IAEA, INDC(NDS)-0833, 2021). A site's number counts its element's sites in the structure's order.", "Spin–orbit coupling is left out, which can move the gradients at and beside Pb and Te. In our tests it moved some heavy elements' by next to nothing, and Bi's in Bi₂Se₃ by over half.", "We haven't compared a gradient at Pb with measurement, so the known error doesn't cover it.", "The gradients are those of the magnetic state, whose order, uneven filling of the orbitals or slight distortion can give a site a gradient or an asymmetry that the structure's symmetry forbids. Where it makes a site's atoms differ, the largest is given. An NQR line leaves out the hyperfine field of that order, which would split it.", "The remaining notes are on the crystal's structure and ground state.", "In our tests on ten oxides and oxychlorides of divalent Cu, the gap in r²SCAN with a U missed measured ones by 0.4 eV on average, and was from 1.0 too narrow to 0.4 too wide.", "r²SCAN+U can choose the wrong magnetic order, or give one to a crystal that really has none.", "Where Cu is beyond divalent, the gap and the moments can be false: r²SCAN with a U gave both to LaCuO₃, whose films are paramagnetic metals (Wang et al., arXiv:2504.07369, 2025)."], "caution": "Some of these results are doubtful; see the notes after them.", "structure": {"cell": {"a": 7.21, "b": 15.171, "c": 5.482}, "sites": [["Pb", "4d", 0.2197, 0.0353, 0.25], ["Cu", "4d", 0.2558, 0.6138, 0.25], ["Te", "4d", -0.0012, 0.8282, 0.25], ["Te", "4d", 0.4926, 0.3257, 0.25], ["O", "4c", 0.1097, 0.25, 0], ["O", "4d", 0.2388, 0.3879, 0.25], ["O", "4d", 0.2307, 0.7691, 0.25], ["O", "8e", 0.0711, 0.5891, 0.5028], ["O", "8e", 0.4476, 0.5987, 0.0052]], "relaxed_in": "r²SCAN+U (U = 3 eV on Cu)", "starting_structure": "a measured one from the Crystallography Open Database"}, "values": {"sites": {"Pb": {"Vzz_1e21_V_per_m2": -11.5, "asymmetry": 0.01}, "Cu": {"Vzz_1e21_V_per_m2": -13.8, "asymmetry": 0.07, "Vzz_axis": "along b", "isotope": "63Cu", "quadrupole_coupling_size_MHz": 73.5, "highest_NQR_line_MHz": 36.8}, "Te1": {"Vzz_1e21_V_per_m2": -4.61, "asymmetry": 0.87}, "Te2": {"Vzz_1e21_V_per_m2": -50.4, "asymmetry": 0.68}, "O1": {"Vzz_1e21_V_per_m2": 13.8, "asymmetry": 0.65, "isotope": "17O", "quadrupole_coupling_size_MHz": 8.52, "highest_NQR_line_MHz": 2.39}, "O2": {"Vzz_1e21_V_per_m2": 10.9, "asymmetry": 0.68, "isotope": "17O", "quadrupole_coupling_size_MHz": 6.75, "highest_NQR_line_MHz": 1.88}, "O3": {"Vzz_1e21_V_per_m2": 13.4, "asymmetry": 0.68, "isotope": "17O", "quadrupole_coupling_size_MHz": 8.28, "highest_NQR_line_MHz": 2.31}, "O4": {"Vzz_1e21_V_per_m2": 10.6, "asymmetry": 0.29, "isotope": "17O", "quadrupole_coupling_size_MHz": 6.55, "highest_NQR_line_MHz": 1.93}, "O5": {"Vzz_1e21_V_per_m2": 11.6, "asymmetry": 0.33, "isotope": "17O", "quadrupole_coupling_size_MHz": 7.17, "highest_NQR_line_MHz": 2.11}}}, "ground_state": {"method": "r²SCAN+U", "program": "dft", "energy_above_hull_meV_per_atom": 0, "magnetic_order": "antiferromagnetic"}, "notes_on_the_results": {"notes": ["Among the atoms of Cu, Vzz lies along 2 different directions.", "By Löwdin's projections, Cu's d orbitals hold 9.26 electrons, and dxy + dx²−y² − (dxz + dyz)/2 − dz² is −0.66, with z along the axis of Vzz. These counts move charge from anions to cations, so they compare only between sites with like neighbours, and to about 0.03 electron. A positive imbalance makes Vzz more positive, but uneven p orbitals, which aren't counted, often outweigh it.", "Where the asymmetry is near 1, Vzz's sign and axis say little.", "The remaining notes are on the crystal's structure and ground state.", "The electrons with a U may settle in several states, and this is the lowest that a search found in this cell."]}, "run_times": {"this_property": ["r²SCAN+U single point with electric field gradients (88 atoms, 32 k-points, spin-polarised): 6.2 min on 16 vCPUs (Intel Xeon).", "r²SCAN+U single point (88 atoms, 32 k-points, spin-polarised): 5.8 min on 16 vCPUs (Intel Xeon).", "Together these used 3.2 vCPU-hours."]}}